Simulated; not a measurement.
{"formula": "GdFe2", "space_group": "Fd-3m", "property": "a structure, formation energy and energy above competing phases from up to four learned potentials", "method": {"name": "a look by learned potentials, starting from the crystal as relaxed in r²SCAN", "program": "UPET 0.3.1; MACE 0.3.16; ASE 3.30", "run_in": "the learned potential PET-OMATPES", "as_run": ["Learned potentials relaxed the crystal again, with its symmetry kept, so the structure and all values here come from their relaxations and not from DFT's. They give no moments and no gap. This is PET-OMATPES's structure."], "in_general": "Up to four learned potentials, and not DFT, relax the crystal, its elements and its likeliest competing phases: PET-MAD 1.6 and PET-OMATPES, which learned r²SCAN, and PET-OMat and MACE-MPA-0, which learned PBE. The first that suits it gives the values. None has dispersion or tells magnetic orders apart. For nine in ten dense, nonmagnetic crystals, volume was within 1% of r²SCAN's, and energy above competing phases within 25 meV per atom. ASE relaxes each structure, and our own scripts compare their energies. A gas is taken as a solid, with a fixed correction to r²SCAN's gas in the potentials that learned that functional.", "caveats": ["In our tests against r²SCAN, PET-OMATPES's formation energies were typically 0.1 eV too high for each Fe (with a scatter of 0.15)."]}, "notes": ["potential | learned from | space group | volume (Å³ per atom) | formation energy (eV per atom) | height above the lowest mixture (meV per atom) | height above the formula's lowest other listed structure (meV per atom)", "PET-MAD is left out, since it didn't learn Gd soundly.", "Fixed settings of the potentials' relaxations of a crystal and its competing phases, unless a run says otherwise: BFGS moves the atoms and the cell together, in steps of up to 0.15 Å, until the forces are under 0.003 eV/Å or ten energies in a row lie within 0.04 meV per atom. It stops after 300 steps, or fewer in a cell of over 20 atoms, and has then settled only if its energy moved by under 2 meV per atom in the last fifth of those steps."], "values": {"volume_in_a_learned_potential_at_its_own_relaxed_structure_in_Å³_per_atom": 16.7, "formation_energy_in_a_learned_potential_at_its_own_relaxed_structures_in_eV_per_atom": 0.12, "energy_above_competing_phases_in_a_learned_potential_at_its_own_relaxed_structures_in_meV_per_atom": 120}, "structure": {"origin_choice": 2, "cell": {"a": 7.383}, "sites": [["Gd", "8a", 0.125, 0.125, 0.125], ["Fe", "16d", 0.5, 0.5, 0.5]], "relaxed_in": "r²SCAN", "starting_structure": "a calculated one from the Materials Project"}, "notes_on_the_results": {"notes": ["Learned potentials relaxed the crystal again, with its symmetry kept, so the structure and all values here come from their relaxations and not from DFT's. They give no moments and no gap. This is PET-OMATPES's structure.", "Relaxed GdFe₂: space group Fd-3m, 6 atoms in the primitive cell, 16.70 Å³ per atom, 8.91 g/cm³", "{\"group\": \"Fd-3m\", \"origin\": 2, \"cell\": {\"a\": 7.373}, \"sites\": [[\"Gd\", \"8a\", 0.125, 0.125, 0.125], [\"Fe\", \"16d\", 0.5, 0.5, 0.5]]}", "Neighbours: Gd has 12 Fe at 3.06 Å and 4 Gd at 3.19 Å. Fe has 6 Fe at 2.61 Å and 6 Gd at 3.06 Å [icosahedron].", "PET-OMATPES | r²SCAN | Fd-3m | 16.70 | 0.120 | 120 | 5", "PET-OMat | PBE | Fd-3m | 15.90 | 0.019 | 24 | −10", "MACE-MPA-0 | PBE | Fd-3m | 16.26 | −0.017 | −17 | −14", "Each potential's energies are on its own scale. It relaxed the elements too, and the listed phases that were likeliest to compete: 4 compounds of other formulas and one other structure of this formula. In PET-OMATPES the energy above these competing phases is 120 meV per atom, which is the height above the mixture.", "In PET-OMATPES and MACE-MPA-0, the lowest mixture is 67% elemental Fe (space group Im-3m) and 33% elemental Gd (space group P6_3/mmc), by atoms. In PET-OMat, it is 75% Gd₂Fe₁₇ (from the Materials Project, space group R-3m) and 25% elemental Gd (space group P6_3/mmc), by atoms. In each potential, the formula's lowest other listed structure is GdFe₂ (structure by analogy, space group P6_3/mmc).", "In our tests against r²SCAN, PET-OMATPES's formation energies were typically 0.1 eV too high for each Fe (with a scatter of 0.15). The two that learned PBE differ by over 40 meV per atom in a height, although their atoms are arranged alike, so at least one of them is far off here.", "Relaxing the crystal took 3 steps in PET-OMATPES (from PET-OMat's result), 3 steps in PET-OMat and 3 steps in MACE-MPA-0."]}, "run_times": {"this_calculation": ["The learned potentials MACE-MPA-0, PET-OMat and PET-OMATPES, relaxation in each, 9 runs: from 16 s (6 atoms) to 49 s (38 atoms) on 4 vCPUs (AMD EPYC), summing to 4.7 min.", "The learned potentials MACE-MPA-0, PET-MAD, PET-OMat and PET-OMATPES, relaxation in each (1 atom): 21 s on 4 vCPUs (AMD EPYC).", "Together these used 20 vCPU-minutes."]}}